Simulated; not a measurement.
{"formula": "La4Pd2Ga5", "space_group": "P2/m", "property": "relaxed structure and formation energy", "method": {"name": "r²SCAN", "program": "dft", "known_error": "On alloys and other crystals with few anions or none in our tests, it missed measured formation enthalpies by 0.05 eV per atom and volumes by 1.5% on average. Its competing phases and elements may have used any of our builds. Put on one zero, their energies agreed within 0.13 meV per atom in nine of ten, but about one magnetic run in fifty ended in another state."}, "notes": ["The hull is built from a list of measured and predicted phases of these elements, in the same method. Most of those were relaxed by a learned potential and then loosely by DFT, which in a few left the potential's cell as it was.", "In our tests the cohesive energies of 22 transition metals missed by 0.4 eV per atom on average, and a compound carries its elements' errors in proportion.", "The states at the Fermi level are averaged over about 0.1 eV.", "A label such as La1 counts that element's sites, in the structure's order.", "The formation energy is relative to double hcp La, fcc Pd (ferromagnetic in r²SCAN, unlike the real metal; the moments lower that metal by about 10 meV per Pd atom) and α-Ga.", "Our list of phases has no other structure of this formula, so none was compared."], "structure": {"cell": {"a": 7.211, "b": 3.951, "c": 9.332, "beta": 93.52}, "sites": [["La", "2m", 0.2407, 0, 0.5642], ["La", "2m", 0.3224, 0, 0.1235], ["Pd", "2n", 0.4299, 0.5, 0.356], ["Ga", "1b", 0, 0.5, 0], ["Ga", "2n", 0.0549, 0.5, 0.2959], ["Ga", "2n", 0.2932, 0.5, 0.8387]], "relaxed_in": "r²SCAN", "before_relaxation": {"source": "a guess, made by putting other elements into a known structure and scaling its cell", "space_group": "P2/m", "cell": {"a": 7.772, "b": 3.531, "c": 9.648, "beta": 94.61}, "sites": [["La", "2m", 0.281, 0, 0.5655], ["La", "2m", 0.3129, 0, 0.1451], ["Pd", "2n", 0.4241, 0.5, 0.362], ["Ga", "1b", 0, 0.5, 0], ["Ga", "2n", 0.0419, 0.5, 0.3278], ["Ga", "2n", 0.3389, 0.5, 0.8584]]}}, "values": {"formation_energy_eV_per_atom": -0.666, "energy_above_hull_meV_per_atom": 177, "cohesive_energy_eV_per_atom": 4.13, "band_gap_eV": 0.0, "states_at_fermi_level_per_eV_per_atom": 0.67, "unenhanced_sommerfeld_coefficient_mJ_per_K2_per_mol_of_atoms": 1.57, "density_g_per_cm3": 6.99, "volume_Å3_per_atom": 24.13, "magnetic_order": "none", "dimensions_of_bonding": 3, "is_polar": false, "nearest_neighbours_Å": {"Ga–Ga": 2.67, "Pd–Ga": 2.73, "La–Pd": 3.0}, "neighbours": {"La1": "4 Pd at 3.14 Å, 6 Ga (4 at 3.24 and 2 at 3.40 Å) and 4 La (1 at 3.60, 2 at 3.95 and 1 at 4.00 Å)", "La2": "2 Pd at 3.00 Å, 8 Ga at 3.21 to 3.40 Å and 3 La (1 at 3.55 and 2 at 3.95 Å)", "Pd": "2 Ga at 2.73 and 2.78 Å, 1 Pd at 2.81 Å and 6 La (2 at 3.00 and 4 at 3.14 Å)", "Ga1": "4 Ga (2 at 2.67 and 2 at 2.77 Å) and 4 La at 3.21 Å", "Ga2": "1 Pd at 2.73 Å, 2 Ga at 2.74 and 2.77 Å and 6 La (2 at 3.24, 2 at 3.25 and 2 at 3.40 Å)", "Ga3": "2 Ga at 2.67 and 2.74 Å, 1 Pd at 2.78 Å and 6 La (2 at 3.24, 2 at 3.31 and 2 at 3.40 Å)"}, "lowest_mixture_of_other_formulas": [{"formula": "LaGa2", "space_group": "P6/mmm", "share_of_atoms": 0.545, "formation_energy_eV_per_atom": -0.819, "structure_is_from": "the Materials Project"}, {"formula": "LaPdGa", "space_group": "Pnma", "share_of_atoms": 0.273, "formation_energy_eV_per_atom": -0.89, "structure_is_by_analogy": true}, {"formula": "LaPd", "space_group": "Cmcm", "share_of_atoms": 0.182, "formation_energy_eV_per_atom": -0.844, "structure_is_from": "the Materials Project"}], "energy_above_that_mixture_meV_per_atom": 177}, "notes_on_the_results": {"notes": ["DFT reaches this structure both by itself and after a learned potential has taken the relaxation's first steps. No distortion of lower symmetry was looked for, except any that an order of spins or orbitals brings, so the crystal may be unstable against one.", "No lower state came from starting with parallel or opposed spins."]}, "run_times": {"relaxation_and_ground_state": ["The learned potential PET-MAD, first guess at the structure, which DFT may not use (11 atoms): 15 s on 4 vCPUs (AMD EPYC).", "r²SCAN single point, 4 runs (11 atoms): from 14 s (120 k-points, light settings) to 32 s (40 k-points, spin-polarised) on 4 vCPUs (AMD EPYC), summing to 95 s.", "r²SCAN single point, 9 runs: from 10 s (11 atoms, 120 k-points, spin-polarised, light settings) to 26 s (22 atoms, 60 k-points, spin-polarised, light settings) on 16 vCPUs (AMD EPYC), summing to 2.2 min.", "r²SCAN relaxation, 4 runs (11 atoms): from 7 s (60 k-points, 2 steps) to 27 s (320 k-points, 5 steps) on 16 vCPUs (AMD EPYC), summing to 73 s.", "r²SCAN single point with band energies (11 atoms, 168 k-points, bands at 258 k-points): 20 s on 16 vCPUs (AMD EPYC).", "Together these used 68 vCPU-minutes."]}}